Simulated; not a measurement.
{"formula": "B13C2", "space_group": "R-3m", "property": "Bader charges", "method": {"name": "r²SCAN, with Bader's analysis of the density", "program": "our DFT code", "known_error": "In our tests on over 100 crystals, our DFT code's and VASP's mean charges of an element differed by 0.01 e in the median, and by about 0.3 e at most, in perchlorates, where our DFT code's match a calculation with all the electrons."}, "notes": ["Sites are numbered by element in the order of the structure's list, and are given only where an element's atoms differ by 0.05 e or more.", "A Bader charge is not an oxidation state: in a salt it's usually smaller, and in an alloy it also counts how the atoms share the space.", "Our own script averages the atoms' charges, and gives any maximum of the density on a bond between two like atoms of a non-metal or metalloid to those atoms.", "Electrons between the atoms, as in an electride, count as an atom's unless the density has a maximum there."], "values": {"mean_charges_e": {"B": 0.41, "C": -2.64}, "charges_of_unlike_sites_e": {"B1": 2.1, "B2": -0.02, "B3": 0.55}, "mean_basin_volumes_Å3": {"B": 6.4, "C": 14.1}}, "structure": {"cell": {"a": 5.646, "c": 12.092}, "sites": [["B", "3a", 0, 0, 0], ["B", "18h", 0.1054, 0.8946, 0.3869], ["B", "18h", 0.1616, 0.8384, 0.1418], ["C", "6c", 0, 0, 0.1189]], "relaxed_in": "r²SCAN", "starting_structure": "a calculated one from the Materials Project"}, "ground_state": {"method": "r²SCAN", "program": "our DFT code", "energy_above_hull_meV_per_atom": 0, "magnetic_order": "none"}, "run_times": {"this_property": ["Our DFT code, r²SCAN single point with Bader charges (15 atoms, 784 k-points): 17 s on 4 vCPUs (AMD EPYC)."]}}